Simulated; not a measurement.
{"series": "on amorphous InGaZnO₄ with 6.9 OH per nm²: first M(NMe₂)₄ binds at O–H and loses NMe₂ as HNMe₂; and in this step the grafted group loses NMe₂ as HNMe₂ to another O–H", "what_changes": "the central atom M", "about": "These values are gathered from the members' own records, and the series may have further members that aren't given here. A pair of members is compared in the methods that have both. The methods disagree on it if two put it in opposite orders, each by more than any stated margin, and it's otherwise too close to tell if one is within that margin. Signs are counted likewise. A percentage is null where the mean size is within the margin. Agreement between methods doesn't show that they're right.", "quantities": [{"quantity": "the barrier from the lowest earlier minimum on the surface to the saddle, in eV", "methods_and_checks": ["Plane-wave PAW DFT on slabs in the DFT code, with no zero-point terms. A learned potential proposed the structures, r²SCAN+rVV10 converged them, and any other method is a single point on those. This sort of step missed our check against measurements. Against 4 measured apparent activation energies, of silanes with silica's OH and of water with Al–CH₃, with zero-point terms added, r²SCAN+rVV10 was off by 0.27 eV on average (31% of their mean size), and too low in 2. On the same structures the error was 0.26 eV (30%) in HSE06-D3(BJ), 0.28 eV (33%) in rev-vdW-DF2, 0.48 eV (56%) in RPBE. Of 5 differences over 0.3 eV between those cases, r²SCAN+rVV10 had the right sign in 3, and was off by 0.45 eV (55%) on average. One reference was measured in supercritical CO₂, and one is our slope through two measured rates. No barrier of a metal precursor, or on a nitride, was checked. As a rough test of energies, one molecule's ligand exchanges in r²SCAN+rVV10 released this share of a whole cycle's measured heat, which includes the film's condensation: 72% for Al₂O₃. RPBE has no dispersion term, so can put a state that dispersion binds, as it does a large adsorbed molecule, far too high. The methods' agreement is therefore also counted without it."], "members": [{"member": "Hf", "note": "Only a part of the step has a saddle."}, {"member": "Sn", "note": "Its own record lists a doubt. Its largest rise ends at a product far above its lowest. It lies at whichever site of one amorphous patch its own search chose, so a difference from another member can be that of their sites.", "r²SCAN+rVV10": 0.85, "HSE06-D3(BJ)": 0.94, "rev-vdW-DF2": 0.59, "RPBE": 0.5}, {"member": "Zr", "note": "Its own record lists a doubt. Its step draws two distant sites together, and its energies may be far lower at a closer pair. It lies at whichever site of one amorphous patch its own search chose, so a difference from another member can be that of their sites. Its saddle is very loose, or another motion's.", "r²SCAN+rVV10": 0.03, "HSE06-D3(BJ)": 0.07, "rev-vdW-DF2": 0.03, "RPBE": 0.09}], "agreement": {"margin": 0.03, "all methods but RPBE": {"on_each_member's_sign": {"agree": 1, "disagree": 0, "too_close_to_tell": 1}, "on_each_pair's_order": {"agree": 1, "disagree": 0}}, "all methods": {"on_each_member's_sign": {"agree": 1, "disagree": 0, "too_close_to_tell": 1}, "on_each_pair's_order": {"agree": 1, "disagree": 0}}, "HSE06-D3(BJ) against r²SCAN+rVV10": {"on_each_member's_sign": {"agree": 1, "disagree": 0, "too_close_to_tell": 1}, "on_each_pair's_order": {"agree": 1, "disagree": 0}, "mean_difference": 0.065, "mean_absolute_difference_as_percent_of_the_mean_size": 14.8, "mean_absolute_difference_in_changes_between_members_as_percent_of_their_mean_size": 6.1}, "rev-vdW-DF2 against r²SCAN+rVV10": {"on_each_member's_sign": {"agree": 1, "disagree": 0, "too_close_to_tell": 1}, "on_each_pair's_order": {"agree": 1, "disagree": 0}, "mean_difference": -0.13, "mean_absolute_difference_as_percent_of_the_mean_size": 29.5, "mean_absolute_difference_in_changes_between_members_as_percent_of_their_mean_size": 31.7}, "RPBE against r²SCAN+rVV10": {"on_each_member's_sign": {"agree": 1, "disagree": 0, "too_close_to_tell": 1}, "on_each_pair's_order": {"agree": 1, "disagree": 0}, "mean_difference": -0.145, "mean_absolute_difference_as_percent_of_the_mean_size": 46.6, "mean_absolute_difference_in_changes_between_members_as_percent_of_their_mean_size": 50.0}}}, {"quantity": "the reaction energy, in eV", "methods_and_checks": ["Plane-wave PAW DFT on slabs in the DFT code, with no zero-point terms. A learned potential proposed the structures, r²SCAN+rVV10 converged them, and any other method is a single point on those. This sort of step missed our check against measurements. Against 4 measured apparent activation energies, of silanes with silica's OH and of water with Al–CH₃, with zero-point terms added, r²SCAN+rVV10 was off by 0.27 eV on average (31% of their mean size), and too low in 2. On the same structures the error was 0.26 eV (30%) in HSE06-D3(BJ), 0.28 eV (33%) in rev-vdW-DF2, 0.48 eV (56%) in RPBE. Of 5 differences over 0.3 eV between those cases, r²SCAN+rVV10 had the right sign in 3, and was off by 0.45 eV (55%) on average. One reference was measured in supercritical CO₂, and one is our slope through two measured rates. No barrier of a metal precursor, or on a nitride, was checked. As a rough test of energies, one molecule's ligand exchanges in r²SCAN+rVV10 released this share of a whole cycle's measured heat, which includes the film's condensation: 72% for Al₂O₃. RPBE has no dispersion term, so can put a state that dispersion binds, as it does a large adsorbed molecule, far too high. The methods' agreement is therefore also counted without it."], "members": [{"member": "Hf", "note": "Its own record lists a doubt. Its step draws two distant sites together, and its energies may be far lower at a closer pair. It lies at whichever site of one amorphous patch its own search chose, so a difference from another member can be that of their sites.", "r²SCAN+rVV10": 0.2, "HSE06-D3(BJ)": 0.14, "rev-vdW-DF2": 0.02, "RPBE": -0.73}, {"member": "Sn", "note": "Its own record lists a doubt. Its largest rise ends at a product far above its lowest. It lies at whichever site of one amorphous patch its own search chose, so a difference from another member can be that of their sites.", "r²SCAN+rVV10": 1.57, "HSE06-D3(BJ)": 1.45, "rev-vdW-DF2": 1.31, "RPBE": 0.14}, {"member": "Zr", "note": "Its own record lists a doubt. Its step draws two distant sites together, and its energies may be far lower at a closer pair. It lies at whichever site of one amorphous patch its own search chose, so a difference from another member can be that of their sites.", "r²SCAN+rVV10": 0.13, "HSE06-D3(BJ)": 0.06, "rev-vdW-DF2": -0.05, "RPBE": -0.78}], "agreement": {"margin": 0.03, "all methods but RPBE": {"on_each_member's_sign": {"agree": 1, "disagree": 1, "too_close_to_tell": 1}, "on_each_pair's_order": {"agree": 3, "disagree": 0}}, "all methods": {"on_each_member's_sign": {"agree": 1, "disagree": 2}, "on_each_pair's_order": {"agree": 3, "disagree": 0}}, "HSE06-D3(BJ) against r²SCAN+rVV10": {"on_each_member's_sign": {"agree": 3, "disagree": 0}, "on_each_pair's_order": {"agree": 3, "disagree": 0}, "mean_difference": -0.0833, "mean_absolute_difference_as_percent_of_the_mean_size": 13.2, "mean_absolute_difference_in_changes_between_members_as_percent_of_their_mean_size": 4.2}, "rev-vdW-DF2 against r²SCAN+rVV10": {"on_each_member's_sign": {"agree": 1, "disagree": 1, "too_close_to_tell": 1}, "on_each_pair's_order": {"agree": 3, "disagree": 0}, "mean_difference": -0.207, "mean_absolute_difference_as_percent_of_the_mean_size": 32.6, "mean_absolute_difference_in_changes_between_members_as_percent_of_their_mean_size": 5.6}, "RPBE against r²SCAN+rVV10": {"on_each_member's_sign": {"agree": 1, "disagree": 2}, "on_each_pair's_order": {"agree": 3, "disagree": 0}, "mean_difference": -1.09, "mean_absolute_difference_as_percent_of_the_mean_size": 172.1, "mean_absolute_difference_in_changes_between_members_as_percent_of_their_mean_size": 36.1}}}]}